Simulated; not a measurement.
{"formula": "Rb4U3Si4O17", "space_group": "C2/m", "property": "magnetic ground state among collinear orders", "method": {"name": "r²SCAN+U (U = 1 eV on uranium)", "program": "dft", "known_error": "On oxides and halides of Ce and uranium we have tested it on only two measured magnets, which are too few to give its error."}, "notes": ["The moments are spins alone, and a site's is that within a sphere whose radius is about 0.4 of its atom's shortest bond.", "A label such as U1 counts that element's sites, in the structure's order.", "The values with spin–orbit coupling rest on a further run, with no atom moved and the spins started along c. All the others leave it out. A small change in an actinide's spin doesn't show that the coupling matters little.", "The moments on uranium are the spins alone, without the orbital moment, which opposes the spin and is usually as large or larger. The real moments on uranium, and their order, may be quite different, or they may vanish.", "In our tests on UO₂, CeO₂ and CeF₃, the gap in r²SCAN+U was about 1 to 3 eV too narrow (against the measured gaps in Chen and Kaltsoyannis, J. Phys. Chem. C 126, 11426, 2022; Lukens et al., Chemical Science, 2023; and Itoh et al., Journal of Luminescence, 2009).", "With spin–orbit coupling a gap in r²SCAN+U is usually too narrow, so it needn't be nearer the real one than the gap without."], "caution": "Some of these results are doubtful; see the notes after them.", "values": {"magnetic_order": "antiferromagnetic", "kind_of_order_is_decided_in_this_method": true, "net_moment_μB_per_formula_unit": 0.0, "site_moments_μB": {"U1": [1.64, -1.64], "U2": [0.88, -0.88], "O2": [0.05, -0.05]}, "with_spin_orbit": {"sizes_of_spin_moments_μB": {"U": {"from": 0.82, "to": 1.53}}}, "without_it_on_the_same_k_points": {"sizes_of_spin_moments_μB": {"U": {"from": 0.88, "to": 1.64}}}, "list_of_orders": [{"order": "parallel spins", "energy_meV_per_magnetic_atom": 0}, {"order": "the ground state's order (spins opposed in none of the U1–U2 pairs at 3.92 Å, all of the U2–U2 pairs at 4.18 Å and all of the U1–U2 pairs at 6.51 Å)", "energy_meV_per_magnetic_atom": 0.8}, {"order": "spins opposed in none of the U1–U2 pairs at 3.92 Å, all of the U2–U2 pairs at 4.18 Å and none of the U1–U2 pairs at 6.51 Å", "energy_meV_per_magnetic_atom": 0.8}]}, "structure": {"cell": {"a": 11.516, "b": 7.557, "c": 11.747, "beta": 108.05}, "sites": [["Rb", "4i", 0.3042, 0, 0.4817], ["Rb", "4i", 0.345, 0, 0.0674], ["U", "2a", 0, 0, 0], ["U", "4i", 0.0554, 0, 0.6869], ["Si", "8j", 0.1578, 0.2951, 0.2365], ["O", "2c", 0, 0, 0.5], ["O", "4i", 0.1074, 0, 0.8667], ["O", "4i", 0.3932, 0, 0.7844], ["O", "8j", 0.0871, 0.2001, 0.3203], ["O", "8j", 0.1281, 0.2061, 0.1054], ["O", "8j", 0.197, 0.2024, 0.69]], "relaxed_in": "r²SCAN+U (U = 1 eV on uranium)", "starting_structure": "a guess, made by putting other elements into another crystal's structure, and relaxing or resizing it with learned potentials"}, "ground_state": {"method": "r²SCAN+U", "program": "dft", "energy_above_hull_meV_per_atom": 11}, "notes_on_the_results": {"notes": ["By their coarse meshes of k-points, the list's energies can be several meV off.", "Spins are parallel out to 3.92 Å, and opposed in all of the U2–U2 pairs at 4.18 Å. The pairs that O bridges at over 140° are U–O–U at 4.18 Å (180°), all opposed.", "This is the lowest state found from 21 collinear starts. The list's distances and energies, per U, are from rougher runs with fewer k-points, on one structure close to the final one. With the two compared states relaxed and with the full k-points, this state lies 3.5 meV per U below parallel spins. The list leaves out further states, from +4.1 up.", "The electrons with a U may settle in several states, and this is the lowest that a search found in this cell. A run that starts from free atoms' orbitals, with high parallel spins, ends instead in another insulating state. That lies 3 meV per atom above the lowest state that a search of the orbitals finds, with both on a starting guess that a learned potential had relaxed and DFT hadn't.", "The ground state's band edges weren't searched for again with spin–orbit coupling, so its gap with that may be too wide."]}}